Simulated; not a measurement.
{"formula": "HfRhPtIn", "space_group": "F-43m", "property": "orbital make-up of the electronic states", "method": {"name": "r²SCAN, with Löwdin's projections of the states", "program": "our DFT code", "known_error": "In our tests on 61 crystals, our DFT code and VASP agreed within 0.05 eV on a centre and 1 point on a share nine times in ten, but another choice of orbitals often changes a share by 10 to 60% of itself, and typically moves a centre by 0.1 eV, or by 0.3 for an early metal's d and 0.7 for a metal's p."}, "notes": ["Our DFT code projects the states on free atoms' orbitals, made orthogonal by Löwdin's method, and our own script averages over energy, so counts and shares are approximate.", "A shell's centre is the mean energy of the middle 80% of its filled states, over all its element's atoms, and its marks are the means around their 10% and 90% points. Its count includes its share of the bonds, so a formally empty shell has one too.", "Energies are from the Fermi level, and states are counted down to −12 eV, or −17 for Hf 5d, In 5s and In 5p. A shell may have gaps between its marks, so its centre is a mean and needn't be a level. Weight in a distant band can pull a mark far out, and the centre too.", "Densities of states are of both spins, and are converged to about 5%, except beside narrow peaks and in dips. Those at the Fermi level are averaged over about 0.1 eV, so beside a steep edge they take in its tail.", "The rest of the states lies in shells that aren't named, such as most elements' outer s, or in no orbital, as between the atoms. Most metals' empty p shells aren't projected on, so their neighbours' counts and shares take in part of that weight.", "These states are calculated without spin–orbit coupling, which would split Hf 5d, In 5p and Pt 5d."], "structure": {"cell": {"a": 6.511}, "sites": [["Hf", "4a", 0, 0, 0], ["Rh", "4c", 0.25, 0.25, 0.25], ["Pt", "4d", 0.75, 0.75, 0.75], ["In", "4b", 0.5, 0.5, 0.5]], "relaxed_in": "r²SCAN", "starting_structure": "a calculated one from the Alexandria database"}, "values": {"filled_shells": {"Hf 5d": {"electrons_per_atom": 2.8, "centre_eV": -3.46, "lower_mark_eV": -6.3, "upper_mark_eV": -0.8}, "Rh 4d": {"electrons_per_atom": 8.4, "centre_eV": -2.63, "lower_mark_eV": -4.6, "upper_mark_eV": -1.0}, "Pt 5d": {"electrons_per_atom": 8.9, "centre_eV": -4.11, "lower_mark_eV": -5.4, "upper_mark_eV": -2.1}, "In 5s": {"electrons_per_atom": 1.1, "centre_eV": -7.04, "lower_mark_eV": -8.9, "upper_mark_eV": -2.3}, "In 5p": {"electrons_per_atom": 2.3, "centre_eV": -3.95, "lower_mark_eV": -6.6, "upper_mark_eV": -0.8}}, "states_at_the_fermi_level_per_eV_per_atom": 0.51, "mean_states_per_eV_per_atom_in_ranges_from_the_fermi_level": {"−1.5 to 0 eV": 0.42, "−0.3 to 0 eV": 0.61, "0 to 0.3 eV": 0.49, "0 to 1.5 eV": 0.46}, "shares_at_the_fermi_level_percent": {"Rh 4d": 33, "Hf 5d": 23, "Pt 5d": 16, "In 5p": 16, "In 5s": 3, "the rest": 9}, "states_at_the_fermi_level_per_eV_per_atom_of_its_element": {"Hf 5d": 0.47, "Rh 4d": 0.68, "Pt 5d": 0.33, "In 5s": 0.055, "In 5p": 0.32}}, "ground_state": {"method": "r²SCAN", "program": "our DFT code", "energy_above_hull_meV_per_atom": 72, "magnetic_order": "none"}, "notes_on_the_results": {"notes": ["Within 1.5 eV of the Fermi level the density of states, per eV and atom and averaged over about 0.1 eV, is highest (1.02) at −0.45 eV. It stays above half of that from −0.58 to +0.03 eV. Within 1.5 eV of the Fermi level it is lowest (0.068) at −1.00 eV."]}, "run_times": {"this_property": ["Our DFT code, r²SCAN single point with density of states (4 atoms, 10×10×10 k-mesh, 18×18×18 k-mesh for the density of states): 42 s on 4 vCPUs (Intel Xeon)."]}}